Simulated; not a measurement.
{"formula": "BiInSe", "space_group": "Pnma", "property": "Bader charges", "method": {"name": "r²SCAN+rVV10, with Bader's analysis of the density", "program": "our DFT code", "known_error": "In our tests on over 100 crystals, our DFT code's and VASP's mean charges of an element differed by 0.01 e in the median, and by about 0.3 e at most, in perchlorates, where our DFT code's match a calculation with all the electrons."}, "notes": ["A Bader charge is not an oxidation state: in a salt it's usually smaller, and in an alloy it also counts how the atoms share the space.", "Our own script averages the atoms' charges, and gives any maximum of the density on a bond between two like atoms of a non-metal or metalloid to those atoms.", "The values leave out spin–orbit coupling.", "The remaining notes are on the crystal's structure and ground state.", "The ground state's two gaps alone don't show whether spin–orbit coupling has inverted the bands.", "Without spin–orbit coupling, the gap in r²SCAN+rVV10 of a compound of Pb, Bi or Po can be far wider than the real one, as it is in PbTe and Bi₂Te₃.", "With spin–orbit coupling a gap in r²SCAN+rVV10 is usually too narrow, unless the bands are inverted, so it needn't be nearer the real one than the gap without."], "structure": {"cell": {"a": 17.148, "b": 4.23, "c": 5.072}, "sites": [["Bi", "4c", 0.0339, 0.25, 0.1787], ["In", "4c", 0.1736, 0.25, 0.8631], ["Se", "4c", 0.3196, 0.25, 0.0341]], "relaxed_in": "r²SCAN+rVV10", "starting_structure": "a guess, made by putting other elements into another crystal's structure, and relaxing or resizing it with learned potentials"}, "values": {"mean_charges_e": {"Bi": 0.03, "In": 0.83, "Se": -0.86}, "mean_basin_volumes_Å3": {"Bi": 36.0, "In": 23.1, "Se": 32.8}}, "ground_state": {"method": "r²SCAN+rVV10", "program": "our DFT code", "energy_above_hull_meV_per_atom": 0, "magnetic_order": "none"}, "run_times": {"this_property": ["Our DFT code, r²SCAN+rVV10 single point with Bader charges (12 atoms, 120 k-points): 34 s on 4 vCPUs (AMD EPYC)."]}}